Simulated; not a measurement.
{"formula": "KCaErCl6", "space_group": "P-31c", "property": "band gap", "method": {"name": "HSE06, without phonons or spin–orbit coupling", "program": "our DFT code"}, "notes": ["HSE06's band edges were sought on its k-mesh, at points where the ground state's bands lie at or near their edges, and where its own levels pointed to a narrower gap. So a place that symmetry doesn't fix is usually taken from those bands, and is only rough.", "Real 4f levels can lie within the gap, and absorb light below it.", "Coordinates of k are in the reciprocal axes of the conventional cell.", "The remaining notes are on the crystal's structure and ground state.", "Er is calculated as trivalent, with its 4f electrons held in the core, so their moment and levels are left out. Its PAW file is pslibrary's, regenerated with an added f projector that was set by agreement with VASP."], "structure": {"cell": {"a": 6.975, "c": 12.866}, "sites": [["K", "2b", 0, 0, 0], ["Ca", "2c", "1/3", "2/3", 0.25], ["Er", "2d", "2/3", "1/3", 0.25], ["Cl", "12i", 0.0125, 0.3747, 0.6342]], "relaxed_in": "r²SCAN+rVV10", "starting_structure": "a calculated one from the Alexandria database"}, "values": {"band_gap_eV": 6.93, "gap_type": "indirect", "valence_top_at": "near k = (0.22, 0, 0)", "conduction_bottom_at": "M", "least_direct_gap_eV": 6.97, "least_direct_gap_at": "M"}, "ground_state": {"method": "r²SCAN+rVV10", "program": "our DFT code", "energy_above_hull_meV_per_atom": 16, "band_gap_eV": 6.01, "magnetic_order_without_4f_moments": "none"}, "notes_on_the_results": {"notes": ["At their nearest, the two edges' k-points lie 0.29 Å⁻¹ apart."], "on_the_method": {"known_error": "In our tests on 19 halides to which it gave over 6 eV, HSE06 was 2 eV narrower than the measured gap on average."}}, "run_times": {"this_property": ["Our DFT code, HSE06 single point with band energies (18 atoms, 12 k-points, bands at 4 k-points): 2.0 min on 16 vCPUs (Intel Xeon)."]}}